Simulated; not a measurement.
{"material": "amorphous Zr₄₀Al₃₄Hf₂₆ oxide", "family": "amorphous high-κ oxides", "design": {"base": "Zr", "second": "Hf", "second_percent": 26, "third": "Al", "third_percent": 34, "fourth": null, "fourth_percent": 0, "nitrogen": 0}, "nominal_atomic_percent": {"Al": 12.01, "Hf": 9.19, "O": 64.66, "Zr": 14.13}, "method": "One cell of this glass, which learned potentials quenched from the melt and DFT then relaxed. One cell's values scatter about the glass's. Springs kept the hot anions from pairing. So fast a quench leaves more disorder than a real glass has, and the composition may really crystallise or unmix. VASP then calculated the cells in r²SCAN+rVV10 at one k-point, without spin. A cell counts as relaxed if no force is over 0.15 eV/Å. A learned potential proposes how the ions follow a strain or a field, and directions in which it slides are pinned. That can leave one cell's modulus a fifth too high. The moduli are Voigt's averages, an upper bound. Neighbours are counted within 1.32 times the cation's usual distance to its three nearest anions, and their means are over the cations. The mean bond length averages each kind of bond's median. The formation energy is from the elements' crystals and molecules, whose runs had their own cutoff and k-meshes, with no correction. The electrons' responses are plain r²SCAN's. The spectrum is of independent electrons on a finer mesh, with the empty bands raised by HSE06's shift. Tauc's line is fitted where α is 30,000 to 200,000 per cm, and no gap is given where it ends well below the cells' lowest transitions. The index is at 633 nm, from ε∞ in a finite field, with that spectrum's dispersion.", "check_against_measurements": {"summary": "Against measurements on dense films and bulk glasses of oxides and oxynitrides, this method's mean error, and its root-mean-square error in a change, were: density 1% low and 5% (45 cases); Young's modulus 18% low and 21% (29 cases); index 1% high and 3% (34 cases); dielectric constant κ 3% low and 37% (76 cases); Tauc gap 13% low and 23% (31 cases, and 1 with no value). Over amorphous materials of all sorts, they were 1% high and 2% for 50 bond lengths, and 1% high and 13% for 53 coordination numbers. No formation energy or thermal conductivity was compared.", "properties": {"density": {"bar": "met", "least_change_taken_as_resolved": "12%"}, "Young's modulus": {"bar": "missed, with an error in a change of 21% (23% among films), against a bar of 11% and 64% for predicting no change", "least_change_taken_as_resolved": "26%"}, "refractive index": {"bar": "missed, with an error in a change of 4.1% among films, against a bar of 3.5% and 19% for predicting no change", "least_change_taken_as_resolved": "7%"}, "dielectric constant κ": {"bar": "missed, with an error in a change of 37% (45% among films), against a bar of 15% and 90% for predicting no change", "least_change_taken_as_resolved": "57%"}, "Tauc gap": {"bar": "missed, with an error in a change of 23%, against a bar of 9% and 39% for predicting no change", "least_change_taken_as_resolved": "26%"}, "mean bond length": {"bar": "missed, with an error in a change of 2.7% among films, against a bar of 2% and 22% for predicting no change", "least_change_taken_as_resolved": "4%"}, "mean coordination number": {"bar": "missed, with an error in a change of 13% (15% among films), against a bar of 10% and 69% for predicting no change", "least_change_taken_as_resolved": "17%"}}}, "known_limit": "In the comparison with measurements, five of nine films with much La or Zr had a calculated κ of 1.6 to 1.8 times the measured one, though two of LaLuO₃ had a third too little. So a rise in κ that comes from adding either may not be real.", "atoms_in_the_cell": {"Al": 12, "Hf": 9, "O": 64, "Zr": 14}, "density_g_per_cm3": 6.067, "youngs_modulus_gpa": 166.687, "mean_coordination": 5.943, "mean_bond_length_angstrom": 2.049, "formation_energy_ev_per_atom": -3.542, "bulk_modulus_gpa": 132.543, "shear_modulus_gpa": 64.587, "failures": [], "structure_from_the_learned_potential": {"cubic_cell_side_angstrom": 10.516, "positions_angstrom": {"Al": [[3.043, 8.469, 5.872], [5.134, 5.462, 3.204], [7.91, 6.42, 3.012], [0.417, 10.277, 6.386], [0.127, 6.129, 2.166], [5.433, 3.285, 0.736], [8.606, 3.475, 1.404], [6.058, 0.826, 4.377], [8.851, 6.32, 0.064], [4.326, 0.468, 1.107], [0.124, 6.717, 5.064], [4.66, 8.277, 8.365]], "Hf": [[8.02, 9.056, 5.38], [4.647, 3.389, 5.685], [9.794, 7.564, 7.964], [1.388, 1.055, 1.089], [9.675, 0.938, 3.81], [2.732, 3.826, 1.787], [3.65, 4.497, 8.463], [2.236, 7.214, 9.987], [7.337, 0.766, 1.857]], "O": [[1.618, 3.879, 8.219], [9.236, 1.954, 2.068], [7.895, 4.506, 2.975], [0.637, 1.277, 7.435], [5.939, 4.939, 4.759], [3.42, 9.391, 4.415], [1.856, 7.325, 5.028], [4.703, 4.699, 1.618], [9.85, 7.974, 5.931], [9.65, 4.89, 1.172], [2.963, 10.313, 2.148], [2.128, 9.695, 6.754], [1.57, 5.17, 2.778], [2.922, 0.626, 10.282], [0.234, 0.821, 9.968], [9.821, 2.781, 4.821], [3.894, 6.628, 3.751], [3.609, 5.033, 6.435], [1.266, 3.034, 0.588], [8.425, 10.168, 0.548], [2.403, 2.871, 5.438], [1.141, 9.005, 10.465], [6.516, 10.357, 5.747], [3.116, 8.782, 8.985], [3.988, 6.471, 8.996], [5.102, 4.174, 9.815], [8.081, 5.171, 6.322], [5.906, 7.863, 9.64], [4.541, 1.461, 5.014], [0.186, 10.403, 2.25], [0.978, 0.433, 4.767], [5.529, 0.358, 2.755], [5.92, 0.105, 0.346], [9.686, 6.23, 3.707], [4.427, 2.657, 7.604], [8.812, 8.018, 9.75], [1.094, 6.863, 8.321], [9.363, 5.62, 8.909], [0.678, 5.14, 5.705], [3.623, 7.465, 1.077], [9.3, 0.059, 5.701], [1.961, 2.151, 2.782], [6.58, 2.692, 6.037], [0.904, 7.82, 2.455], [2.505, 5.039, 10.413], [4.158, 2.251, 1.266], [7.119, 2.452, 8.708], [6.256, 6.485, 2.187], [7.315, 7.346, 4.479], [7.555, 7.917, 7.124], [7.284, 5.481, 10.287], [8.798, 7.256, 1.646], [8.27, 9.947, 3.366], [5.412, 9.975, 8.278], [6.989, 2.686, 1.12], [0.418, 6.543, 0.325], [4.544, 7.811, 6.625], [3.858, 4.044, 3.757], [7.443, 1.801, 3.834], [9.345, 3.191, 7.477], [5.942, 5.176, 7.66], [7.903, 0.191, 8.214], [10.44, 9.455, 7.998], [9.231, 3.172, 10.051]], "Zr": [[6.083, 1.198, 7.503], [9.313, 1.593, 8.736], [7.713, 4.358, 8.342], [2.841, 8.181, 2.81], [7.979, 3.703, 4.831], [7.122, 9.458, 9.582], [1.75, 10.254, 8.832], [0.48, 4.509, 9.859], [2.79, 0.883, 4.126], [0.679, 3.151, 6.432], [6.35, 6.481, 6.208], [2.507, 5.284, 4.731], [5.414, 6.191, 0.212], [10.007, 8.885, 1.089]]}}, "structure_relaxed_by_dft": {"cubic_cell_side_angstrom": 10.501, "positions_angstrom": {"Al": [[3.046, 8.459, 5.866], [5.122, 5.465, 3.206], [7.892, 6.409, 3.004], [0.409, 10.264, 6.382], [0.129, 6.12, 2.164], [5.424, 3.275, 0.741], [8.594, 3.475, 1.398], [6.048, 0.815, 4.354], [8.843, 6.312, 0.059], [4.331, 0.464, 1.11], [0.109, 6.708, 5.049], [4.656, 8.245, 8.361]], "Hf": [[8.0, 9.051, 5.361], [4.652, 3.398, 5.681], [9.777, 7.539, 7.944], [1.397, 1.053, 1.083], [9.671, 0.941, 3.804], [2.73, 3.822, 1.79], [3.657, 4.486, 8.445], [2.236, 7.211, 9.974], [7.332, 0.765, 1.834]], "O": [[1.619, 3.874, 8.203], [9.226, 1.952, 2.061], [7.874, 4.493, 2.961], [0.622, 1.275, 7.425], [5.937, 4.927, 4.745], [3.427, 9.388, 4.417], [1.842, 7.329, 5.024], [4.704, 4.685, 1.633], [9.817, 7.958, 5.914], [9.637, 4.889, 1.171], [2.959, 10.299, 2.142], [2.128, 9.687, 6.745], [1.57, 5.174, 2.771], [2.94, 0.625, 10.261], [0.243, 0.825, 9.954], [9.813, 2.779, 4.809], [3.89, 6.635, 3.758], [3.586, 5.023, 6.424], [1.271, 3.03, 0.586], [8.427, 10.17, 0.519], [2.403, 2.84, 5.436], [1.152, 9.001, 10.462], [6.495, 10.339, 5.729], [3.117, 8.765, 8.973], [3.988, 6.463, 8.982], [5.093, 4.178, 9.817], [8.071, 5.174, 6.325], [5.899, 7.854, 9.644], [4.554, 1.476, 4.996], [0.194, 10.396, 2.25], [0.973, 0.422, 4.766], [5.522, 0.349, 2.737], [5.921, 0.119, 0.326], [9.66, 6.209, 3.696], [4.418, 2.654, 7.598], [8.809, 7.999, 9.726], [1.096, 6.837, 8.313], [9.354, 5.61, 8.894], [0.669, 5.142, 5.698], [3.611, 7.446, 1.084], [9.281, 0.058, 5.697], [1.952, 2.153, 2.784], [6.58, 2.694, 6.042], [0.89, 7.811, 2.466], [2.51, 5.033, 10.402], [4.146, 2.246, 1.276], [7.102, 2.432, 8.712], [6.239, 6.486, 2.191], [7.298, 7.328, 4.473], [7.528, 7.917, 7.127], [7.277, 5.475, 10.269], [8.773, 7.25, 1.64], [8.259, 9.926, 3.355], [5.409, 9.936, 8.25], [6.981, 2.685, 1.117], [0.419, 6.54, 0.33], [4.537, 7.782, 6.617], [3.847, 4.052, 3.763], [7.433, 1.795, 3.83], [9.327, 3.182, 7.467], [5.902, 5.127, 7.625], [7.891, 0.184, 8.172], [10.422, 9.432, 7.983], [9.208, 3.175, 10.035]], "Zr": [[6.062, 1.185, 7.486], [9.294, 1.577, 8.73], [7.698, 4.333, 8.34], [2.833, 8.186, 2.805], [7.971, 3.694, 4.823], [7.126, 9.437, 9.548], [1.755, 10.246, 8.816], [0.494, 4.504, 9.844], [2.786, 0.898, 4.14], [0.677, 3.147, 6.427], [6.342, 6.473, 6.204], [2.498, 5.295, 4.726], [5.402, 6.183, 0.221], [9.995, 8.877, 1.094]]}}, "run_times": ["melt and quench on the learned potential PET-MAD-S 1.6 (with VASP's single points, to correct its pressure), 6 runs (99 to 102 atoms): 5,981 to 6,353 s each on 4 vCPUs (AMD EPYC).", "r²SCAN+rVV10 relaxation in VASP, 6 runs (99 to 102 atoms): 266 to 686 s each on 16 vCPUs (AMD EPYC, Intel Xeon).", "r²SCAN response to a field in VASP, 4 runs (99 atoms): 788 to 1,807 s each on 16 vCPUs (AMD EPYC, Intel Xeon).", "r²SCAN+rVV10 force constants in VASP, 4 runs (99 atoms): 469 to 781 s each on 16 vCPUs (AMD EPYC, Intel Xeon).", "r²SCAN+rVV10 elastic constants in VASP, 6 runs (99 to 102 atoms): 662 to 1,732 s each on 16 vCPUs (AMD EPYC, Intel Xeon).", "HSE06 levels in VASP, 4 runs (99 atoms): 210 to 241 s each on 16 vCPUs (AMD EPYC, Intel Xeon).", "r²SCAN optical spectrum in VASP, 4 runs (99 atoms): 498 to 777 s each on 16 vCPUs (Intel Xeon)."]}